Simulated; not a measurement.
{"formula": "BiSnO2F", "space_group": "P2_1/m", "property": "band gap", "method": {"name": "HSE06, without phonons or spin–orbit coupling, but for the values that name the coupling", "program": "dft", "known_error": "In our tests on 56 compounds of Tl, Pb or Bi, HSE06 without spin–orbit coupling missed the measured gap by 0.5 eV on average, and was usually too wide."}, "notes": ["HSE06's band edges were sought on its k-mesh, at points where the ground state's bands lie at or near their edges, and where its own levels pointed to a narrower gap. So a place that symmetry doesn't fix is usually taken from those bands, and is only rough.", "The change that spin–orbit coupling makes to the gap is from HSE06 made self-consistent with it.", "In our tests on 16 gaps under 4 eV, HSE06 with the coupling was 0.2 eV narrower than measured on average, and it can be 1 eV narrower in an ionic crystal.", "Coordinates of k are in the reciprocal axes of the conventional cell."], "caution": "The crystal's structure or ground state is in some doubt; see the notes after the results.", "values": {"band_gap_eV": 2.61, "gap_type": "indirect", "valence_top_at": "zone-boundary point k = (0, 0, 0.5)", "conduction_bottom_at": "near k = (0.33, 0, −0.46)", "least_direct_gap_eV": 3.07, "least_direct_gap_at": "near k = (0.18, 0, −0.3)", "band_gap_with_spin_orbit_eV": 2.24, "least_direct_gap_with_spin_orbit_eV": 2.72}, "structure": {"cell": {"a": 5.821, "b": 3.78, "c": 10.124, "beta": 130.1}, "sites": [["Bi", "2e", 0.1598, 0.25, 0.3802], ["Sn", "2e", 0.6696, 0.25, 0.8677], ["O", "2e", 0.1197, 0.25, 0.1202], ["O", "2e", 0.6187, 0.25, 0.6297], ["F", "2e", 0.81, 0.25, 0.4586]], "relaxed_in": "r²SCAN", "starting_structure": "a calculated one from the Alexandria database"}, "ground_state": {"method": "r²SCAN", "program": "dft", "energy_above_hull_meV_per_atom": 152, "band_gap_eV": 2.14, "band_gap_with_spin_orbit_eV": 1.76, "magnetic_order": "none"}, "notes_on_the_results": {"notes": ["The remaining notes are on the crystal's structure and ground state.", "The crystal's relaxation moved far from the starting structure."]}, "run_times": {"this_property": ["HSE06 single point with band energies, 2 runs (10 atoms): 13 s (30 k-points, bands at 2 k-points) and 26 s (72 k-points, bands at 5 k-points) on 16 vCPUs (AMD EPYC).", "HSE06+SOC single point with band energies (10 atoms, 30 k-points, bands at 2 k-points): 70 s on 16 vCPUs (AMD EPYC).", "Together these used 29 vCPU-minutes."]}}